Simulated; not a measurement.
{"formula": "Na2RuF6", "space_group": "P4_2/mnm", "property": "refractive index and optical absorption", "method": {"name": "r²SCAN by independent particles, moved to HSE06's gap, without excitons, local fields, phonons or spin–orbit coupling", "program": "dft", "known_error": "We have no test on magnets, and in our tests on 54 other crystals with direct gaps over 1.2 eV, it missed the refractive index measured below the gap by 3% on average."}, "notes": ["The onsets share the error of HSE06's gap. In our one test on a magnet of a 4d or 5d metal HSE06's gap was about 2 eV wider than the measured one, and in 44 magnetic insulators of 3d metals it missed by 0.7 eV on average.", "The remaining notes are on the crystal's structure and ground state.", "r²SCAN can choose the wrong magnetic order, or give one to a crystal that really has none."], "caution": "Some of these results are doubtful; see the notes after them.", "structure": {"cell": {"a": 4.972, "c": 10.046}, "sites": [["Na", "4e", 0, 0, 0.3332], ["Ru", "2a", 0, 0, 0], ["F", "4f", 0.2691, 0.2691, 0], ["F", "8j", 0.3151, 0.3151, 0.3557]], "relaxed_in": "r²SCAN", "starting_structure": "a calculated one from the Alexandria database"}, "values": {"refractive_index_at_long_wavelengths": 1.52, "electronic_permittivity": 2.3, "refractive_index_at_589_nm": 1.53, "refractive_index_at_589_nm_by_polarisation": {"across c": 1.53, "along c": 1.55}, "birefringence_at_long_wavelengths": 0.018, "birefringence_at_589_nm": 0.02, "abbe_number": null, "onset_of_direct_absorption_at_1_per_μm_eV": 3.49, "onset_above_band_gap_eV": 0.82, "onset_of_direct_absorption_at_10_per_μm_eV": 6.33, "direct_absorption_at_589_nm_per_μm": 0, "efficiency_of_an_ideal_solar_cell_0.5_μm_thick_by_direct_absorption_percent": 1.0}, "ground_state": {"method": "r²SCAN", "program": "dft", "energy_above_hull_meV_per_atom": 0, "magnetic_order": "antiferromagnetic", "kind_of_order_is_decided_in_this_method": false}, "notes_on_the_results": {"notes": ["Every transition is moved up by 1.89 eV, which makes the least direct gap 2.67 eV, as in HSE06. That is also its band gap, to within 0.02 eV.", "The transition across r²SCAN's least direct gap is forbidden or nearly so: its Kane energy 2|p|²/m is under 0.01 eV. No transition at that point up to 3.0 eV higher has a mean Kane energy of 1 eV.", "Direct absorption that is under 1 per μm, but can still matter in a thick piece, begins at the least direct gap of 2.67 eV.", "Some polarisation reaches 1 per μm at 2.67 eV, and each has done so by 3.48 eV. But they don't all reach it at once until 4.25 eV. By axis, it is first reached at 3.48 eV across c and 2.67 eV along c.", "Up to 10 eV, the mean ε₂, smoothed by 0.1 eV, has peaks of 2.7 at 6.6 eV, 1.7 at 7.1 eV, 0.45 at 7.8 eV and 3.0 at 9.1 eV.", "The mean index rises by 0.0169 from 656 to 486 nm, for an Abbe number of 31.7, which doesn't count, since the crystal absorbs at or near those wavelengths.", "Sunlight (AM1.5G) offers 4.4 mA/cm² above the band gap of 2.66 eV, of which a film 500 nm thick on a mirror, with no reflection at its front, absorbs 0.5. With only the radiative loss of a perfect absorber with that gap, a film's efficiency would be 1.0%. That is as uncertain as the absorption near the edge.", "The shift exceeds the gap that it corrects, so the strength of the absorption near the edge is uncertain. Where that absorption is strong, the index is uncertain too, even at long wavelengths. In a magnet one shift for all transitions is crude, and those within an ion's own shell, which colour many such crystals, are missing.", "The remaining notes are on the crystal's structure and ground state.", "The magnetic order is undecided, since the lowest states are too close to rank with confidence.", "Without a U, the gap in r²SCAN of a compound with moments on an open d shell can be several times too narrow.", "The ground state leaves out spin–orbit coupling, which is strong on Ru, and can change or remove the moments, and with them the order and any gap."]}, "run_times": {"this_property": ["HSE06 single point with band energies (36 atoms, 18 k-points, bands at 6 k-points, spin-polarised): 75 s on 32 vCPUs (Intel Xeon).", "r²SCAN single point with independent-particle optics (36 atoms, 96 k-points, 48-point k-mesh for the optics, 279 bands, k·p interpolation between the k-points, spin-polarised): 2.3 min on 16 vCPUs (Intel Xeon).", "r²SCAN single point with independent-particle optics (36 atoms, 96 k-points, 1 k-point for the optics, 66 empty bands, spin-polarised): 63 s on 16 vCPUs (AMD EPYC).", "Together these used 94 vCPU-minutes."]}}